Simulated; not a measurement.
{"property": "binding energies and charge levels of a defect pair", "host": "wurtzite GaN", "formula": "GaN", "space_group": "P6_3mc", "defect": "Li on a site of Ga next to S on a site of N", "symbol": "Li_Ga–S_N", "method": "The defects' values and the gaps are calculated by DFT, and not measured. The main ones are the hybrid HSE06's, with r²SCAN's beside them where those were obtained. The program is the DFT code, a plane-wave PAW code, at 420 eV, with one mean-value k-point in each supercell. In every functional the cell is held at r²SCAN's lattice, and the host's sites and the distances between them are r²SCAN's. At each charge r²SCAN relaxed many starts in the small cell (sites, bonds made or broken, spins and random moves), and the best of those in the main cell. HSE06 then relaxed the best few at the charges that might be stable, with further starts where a carrier might settle on one atom. Charged cells have Kumagai and Oba's correction (Phys. Rev. B 89, 195205), by our own code, with the static permittivity. Band edges are the perfect crystal's in the same functional, a hybrid's from a coarse mesh plus r²SCAN's change to a fine one, and they aren't shifted to the measured gap. As a check of the size, r²SCAN's lowest structures were relaxed again in the large cell. There is no spin–orbit coupling, dispersion term or vibrational energy. Each run's spin is collinear and fixed. Open shells with no net spin were tried only on dangling bonds in a covalent crystal, or where some moments had turned over by themselves. Holes on separate anions were mostly tried only with parallel spins, so their net spin is undecided.", "known_error": "Against 60 measured levels of pairs, most of them in Si and none a deep one in an oxide, this method's HSE06 missed by 0.09 eV on average and by at most 0.42, so close levels or spins may be in the wrong order, and 14 of the 60 came out metastable or at or beyond a band's edge. Against 18 measured binding energies HSE06 missed by 0.21 eV on average and by at most 0.74, nearly always binding too strongly. Other functionals' values weren't checked against measurements. Levels in wide-gap oxides and nitrides are probably less sure, since they move with the share of exact exchange. The large cell moved about 95% of r²SCAN's levels and bindings by 0.09 eV or less, though it tends to move a layered host's further. Searching 61 defects again, with three times the random moves, found a lower state in HSE06 for 5 of them, by 0.2 to 0.5 eV, and at 7 of 183 stable charges.", "definitions": "The two parts are nearest neighbours of their kinds of site, and an interstitial lies beside its partner or on an atom beside it. A binding energy is the separate parts' energy less the pair's, so it's positive where they attract. At a fixed charge the parts share it in the cheapest way that their counted states allow, which may leave a hole (h⁺) or an electron (e⁻) to the crystal. At a given Fermi level each has its own stable charge, and electrons come and go at that level. A neutral defect is the lowest of its neutral state and its charged ones with their carriers given to the crystal, at the band's edge or self-trapped. Each charge has the lowest sites, shape and spin that were found for it, so a level may join states on unlike sites. Levels are thermodynamic. Stable charges, structures and unlabelled values are HSE06's. A level at or just beyond an edge is of a localised state, and may lie inside the real gap, above all where HSE06's is too narrow. Another functional's values are for the same charges, from its own valence band, and may lie outside its own gap. They're left out where no such state was obtained in it, or its lowest isn't counted. A state isn't counted if a carrier has over 30% of its weight spread on the far half of the atoms, so shallow, hydrogen-like levels are missing, and such a donor or acceptor shows as charged across the gap. Nor is one in which the host breaks down at an extreme charge, by joining its anions with more holes than the parts bring or by further atoms leaving their sites, though most that have a milder charge's shape do count, as do most pairs with v_O at +2. Such states weren't searched in full. A state's energy is its cell's less the perfect cell's, with its electrons exchanged at the valence band's top and no reservoir for its atoms. Its nearest atoms are in Å from its middle. An atom's moment is the spin in its share of the cell, which can be a neighbour's dangling bond's. A small v is a vacancy.", "notes_with_values_in_HSE06_unless_they_name_another_method": ["Some of these results are doubtful; see the notes after them."], "band_gap_eV": {"HSE06": 3.2, "r2SCAN": 2.35}, "binding_energies": {"at_fixed_charge": [{"reaction": "Li_Ga(0) + S_N(+1) → Li_Ga–S_N(+1)", "binding_eV": {"HSE06": 1.08, "r2SCAN": 0.98, "r2SCAN_in_the_large_cell": 1.02}}, {"reaction": "Li_Ga(-1) + S_N(+1) → Li_Ga–S_N(0)", "binding_eV": {"HSE06": 1.32, "r2SCAN": 1.3, "r2SCAN_in_the_large_cell": 1.3}}, {"reaction": "Li_Ga(-2) + S_N(+1) → Li_Ga–S_N(-1)", "binding_eV": {"HSE06": 1.71, "r2SCAN": 1.67, "r2SCAN_in_the_large_cell": 1.65}}], "by_fermi_level_in_HSE06": [{"fermi_level": "the valence band's top", "reaction": "Li_Ga(+1) + S_N(+1) + e⁻ → Li_Ga–S_N(+1)", "doubt": "Undecided, since in HSE06 it would move by -0.7 eV with the rearranged states that aren't counted.", "binding_eV": {"HSE06": 1.03}}, {"fermi_level": "mid-gap", "reaction": "Li_Ga(-2) + S_N(+1) → Li_Ga–S_N(-1)", "binding_eV": {"HSE06": 1.71}}, {"fermi_level": "the conduction band's bottom", "reaction": "Li_Ga(-2) + S_N(+1) → Li_Ga–S_N(-1)", "binding_eV": {"HSE06": 1.71}}], "between_neutral_defects_in_HSE06": {"binding_eV": {"HSE06": 3.93}, "with_their_carriers_in_the_crystal": ["S_N(+1)"]}, "further_apart_in_r2SCAN": {"charge": -1, "about": "Some pairings beyond nearest neighbours, on the nearest pair's kinds of site, each relaxed once at its spin, with no search. A negative energy means that it's bound more strongly.", "pairings": [{"sites_apart_Å": 3.23, "energy_above_the_nearest_pair_eV": {"r2SCAN": 0.73}}, {"sites_apart_Å": 3.73, "energy_above_the_nearest_pair_eV": {"r2SCAN": 0.89}}, {"sites_apart_Å": 3.74, "energy_above_the_nearest_pair_eV": {"r2SCAN": 0.92}}, {"sites_apart_Å": 4.54, "energy_above_the_nearest_pair_eV": {"r2SCAN": 0.93}}, {"sites_apart_Å": 4.54, "energy_above_the_nearest_pair_eV": {"r2SCAN": 0.94}}]}}, "stable_charges_in_HSE06": [1, 0, -1], "charge_transition_levels": [{"transition": "(+1/0)", "above_valence_band_eV": {"HSE06": 0.35, "r2SCAN": -0.06, "r2SCAN_in_the_large_cell": -0.04}, "below_conduction_band_in_HSE06_eV": 2.85}, {"transition": "(0/-1)", "above_valence_band_eV": {"HSE06": 0.79, "r2SCAN": 0.35, "r2SCAN_in_the_large_cell": 0.36}, "below_conduction_band_in_HSE06_eV": 2.41}], "parts_alone": {"Li_Ga": {"stable_charges_in_HSE06": [1, 0, -1, -2], "charge_transition_levels": [{"transition": "(+1/0)", "above_valence_band_eV": {"HSE06": 0.05, "r2SCAN": -0.15, "r2SCAN_in_the_large_cell": -0.08}, "below_conduction_band_in_HSE06_eV": 3.15}, {"transition": "(0/-1)", "above_valence_band_eV": {"HSE06": 0.59, "r2SCAN": 0.26, "r2SCAN_in_the_large_cell": 0.24}, "below_conduction_band_in_HSE06_eV": 2.61}, {"transition": "(-1/-2)", "above_valence_band_eV": {"HSE06": 1.17, "r2SCAN": 0.72, "r2SCAN_in_the_large_cell": 0.72}, "below_conduction_band_in_HSE06_eV": 2.03}]}, "S_N": {"stable_charges_in_HSE06": [1], "charge_transition_levels": []}}, "states": [{"method": "HSE06", "charge": 3, "stable_for_fermi_levels_eV": null, "net_spin_μB": 2, "structure": "One Li lies between the sites, with 4 N at 2.00 to 2.10 Å, 1 S at 2.15 Å and 3 Ga at 2.43 to 2.58 Å. One S lies between the sites, with 1 N at 1.80 Å, 1 Li at 2.15 Å and 1 Ga at 2.41 Å. A 4-fold site of N is empty, 3.10 Å from the Li and 1.13 Å from the S. Those two atoms are 2.15 Å apart. Its largest moments, in μB, are 0.70 on N, 0.69 on N and 0.25 on S.", "energy_eV": {"HSE06": 3063.273}, "of_which_Kumagai_Oba_correction_eV": 1.282}, {"method": "HSE06", "charge": 2, "stable_for_fermi_levels_eV": null, "net_spin_μB": 3, "structure": "One S lies 0.40 Å from a 4-fold site of N, with 3 Ga at 2.30 Å and 1 Li at 2.36 Å. One Li lies 0.80 Å from a 4-fold site of Ga, with 4 N at 2.07 to 2.36 Å, 1 S at 2.36 Å and 3 Ga at 2.67 Å. Those two atoms are 2.36 Å apart. Its largest moments, in μB, are 0.76 on N, 0.76 on N, 0.75 on N, 0.13 on S and 0.11 on Li.", "energy_eV": {"HSE06": 3062.353}, "of_which_Kumagai_Oba_correction_eV": 0.558}, {"method": "HSE06", "charge": 1, "stable_for_fermi_levels_eV": [0.0, 0.35], "net_spin_μB": 2, "structure": "One S lies 0.30 Å from a 4-fold site of N, with 3 Ga at 2.26 to 2.29 Å and 1 Li at 2.29 Å. One Li lies 0.64 Å from a 4-fold site of Ga, with 3 N at 1.88 to 2.12 Å, 1 S at 2.29 Å and 1 Ga at 2.69 Å. Those two atoms are 2.29 Å apart. Its largest moments, in μB, are 0.77 on N and 0.76 on N.", "energy_eV": {"HSE06": 3062.33}, "of_which_Kumagai_Oba_correction_eV": 0.121, "nearest_atoms": ["S 0.00 -0.07 1.14", "Li 0.00 0.07 -1.14", "N 0.00 1.95 -1.23", "N 1.79 -1.06 -1.22", "N -1.79 -1.06 -1.23", "Ga 1.77 -1.05 2.14", "Ga -1.78 -1.05 2.14", "Ga 0.00 2.00 2.11", "N 0.00 0.00 -3.70", "Ga 0.00 1.90 -3.11"]}, {"method": "HSE06", "charge": 0, "stable_for_fermi_levels_eV": [0.35, 0.79], "net_spin_μB": 1, "structure": "One Li lies 0.52 Å from a 4-fold site of Ga, with 3 N at 1.91 to 2.23 Å and 1 S at 2.25 Å. One S lies on a 4-fold site of N, with 3 Ga at 2.23 to 2.25 Å and 1 Li at 2.25 Å. Those two atoms are 2.25 Å apart. Its largest moments, in μB, are 0.78 on N.", "energy_eV": {"HSE06": 3062.676}, "of_which_Kumagai_Oba_correction_eV": 0, "nearest_atoms": ["Li 0.08 0.05 -1.12", "S -0.08 -0.05 1.12", "N 1.65 -1.01 -1.33", "N -0.05 1.94 -1.33", "Ga -1.84 -1.06 2.05", "N -1.84 -1.06 -1.33", "Ga 1.72 -1.05 2.02", "Ga -0.05 2.02 2.02", "N -0.03 -0.01 -3.83"], "next_state_found": {"method": "HSE06", "higher_by_eV": {"HSE06": 0.03}, "net_spin_μB": 1, "structure": "One S lies on a 4-fold site of N, with 1 Li at 2.21 Å and 3 Ga at 2.23 to 2.26 Å. One Li lies 0.45 Å from a 4-fold site of Ga, with 3 N at 1.90 to 2.22 Å and 1 S at 2.21 Å. Those two atoms are 2.21 Å apart. Its largest moments, in μB, are 0.77 on N."}}, {"method": "HSE06", "charge": -1, "stable_for_fermi_levels_eV": [0.79, 3.2], "net_spin_μB": 0, "structure": "One S lies on a 4-fold site of N, with 1 Li at 2.22 Å and 3 Ga at 2.22 to 2.24 Å. One Li lies 0.42 Å from a 4-fold site of Ga, with 3 N at 1.97 Å and 1 S at 2.22 Å. Those two atoms are 2.22 Å apart.", "energy_eV": {"HSE06": 3063.462}, "of_which_Kumagai_Oba_correction_eV": 0.203, "nearest_atoms": ["S 0.91 -0.52 -0.38", "Li -0.91 0.52 0.38", "N -2.27 -0.64 -0.44", "N -0.58 2.28 -0.44", "N -0.58 0.33 2.31", "Ga 2.79 0.43 0.31", "Ga 1.02 -2.63 0.31", "Ga 1.01 -0.58 -2.61"]}], "search": {"charges_tried": [-3, -2, -1, 0, 1, 2, 3, 4, 5], "r2SCAN_relaxations_in_the_small_cell": 398, "r2SCAN_relaxations_in_the_main_cell": 46, "HSE06_relaxations": 23}, "host_crystal": {"lattice": "relaxed in r²SCAN", "primitive_cell_Å": ["3.1830 0.0000 0.0000", "-1.5915 2.7566 0.0000", "0.0000 0.0000 5.1833"], "atoms_Å": ["Ga 0.0000 1.8377 0.0001", "Ga 1.5915 0.9189 2.5917", "N 0.0000 1.8377 1.9530", "N 1.5915 0.9189 4.5447"], "static_permittivity_in_r2SCAN_xx_yy_zz": [9.6, 9.6, 10.6], "supercells": {"small": {"atoms": 72, "nearest_image_Å": 9.9}, "main": {"atoms": 156, "nearest_image_Å": 12.6, "matrix": [[3, -1, 1], [-2, -3, 2], [1, -2, -2]], "k_point": [0.23, 0.27, 0.25]}, "large": {"atoms": 312, "nearest_image_Å": 16.4}}}, "notes_on_the_results": {"notes_with_values_in_HSE06_unless_they_name_another_method": ["Li_Ga(+1) has another spin within 0.1 eV, so its spin is undecided.", "Li_Ga(+3) has a state in which atoms of the host have joined or left their sites to take the further holes, which isn't counted. It would lie under the less positive charges for a Fermi level below 0.22 eV.", "Li_Ga(+4) has a state in which atoms of the host have joined or left their sites to take the further holes, which isn't counted. It would lie under the less positive charges for a Fermi level below 0.18 eV."]}, "run_times": ["search of many r²SCAN relaxations, four at a time, in the small cell, 13 runs (72 atoms): 372 to 1,644 s each on 16 vCPUs (AMD EPYC).", "r²SCAN relaxation, in the main cell, 52 runs: 49 to 363 s each on 8 vCPUs (AMD EPYC, Intel Xeon).", "HSE06 band edges, in the primitive cell (4 atoms): 11 s on 32 vCPUs (AMD EPYC).", "r²SCAN band edges, in the primitive cell, 2 runs (4 atoms): 6 to 9 s each on 32 vCPUs (AMD EPYC).", "HSE06 relaxation, in the main cell, 24 runs: 6 to 20 s each on one H100.", "r²SCAN relaxation, in the large cell: 58 s on 32 vCPUs (AMD EPYC).", "r²SCAN relaxation, in the large cell, 4 runs: 5 to 12 s each on one H100."]}